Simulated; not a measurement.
{"formula": "C20H12Cl2HgN2", "space_group": "P2/c", "property": "effective masses", "method": {"name": "r²SCAN+rVV10 without spin–orbit coupling or phonons, as the bare bands' conductivity masses, averaged over each edge's carriers at 300 K", "program": "The DFT code and BoltzTraP2 26.3.1"}, "notes": ["A carrier's mass is the harmonic mean over directions.", "The distance to the next band is the least at one k-point, among the states within 0.1 eV of the edge.", "A density-of-states mass gives the effective density of states at 300 K, and can lie under the conductivity mass where a band isn't parabolic.", "Values are capped at 50 mₑ. A heavier mass is only rough, and the interpolation's noise can make it far too light.", "Coordinates of k are in the reciprocal axes of the conventional cell.", "The remaining notes are on the crystal's structure and ground state.", "The gap in r²SCAN+rVV10 is typically 20 to 30% too narrow, by our tests."], "caution": "Some of these results are doubtful; see the notes after them.", "values": {"electron_mass_mₑ": 9.8, "electron_masses_by_direction_mₑ": {"at 13° from [10−1]": 4.9, "along b": 14, "along [101]": 33}, "electron_density_of_states_mass_mₑ": 7.1, "effective_density_of_conduction_states_at_300_K_per_cm3": 4.7e+20, "conduction_bottom_at": "Γ", "distance_to_the_next_conduction_band_eV": 0.0, "hole_mass_mₑ": 3.5, "hole_masses_by_direction_mₑ": {"along b": 1.2, "at 12° from [10−1]": 24, "along [101]": "over 50"}, "hole_density_of_states_mass_mₑ": 5.2, "effective_density_of_valence_states_at_300_K_per_cm3": 3e+20, "valence_top_at": "zone-boundary point k = (0, 0.5, 0)", "distance_to_the_next_valence_band_eV": 0.0}, "structure": {"cell": {"a": 12.315, "b": 4.771, "c": 15.247, "beta": 98.98}, "sites": [["N", "4g", 0.1241, 0.2049, 0.1925], ["H", "4g", 0.0368, 0.2181, 0.0658], ["H", "4g", 0.1501, 0.1488, 0.5063], ["H", "4g", 0.2202, 0.1708, 0.3151], ["H", "4g", 0.3202, 0.1591, 0.9188], ["H", "4g", 0.3434, 0.197, 0.7665], ["H", "4g", 0.4283, 0.2068, 0.3532], ["Hg", "2e", 0, 0.5322, 0.25], ["C", "4g", 0.105, 0.1186, 0.108], ["C", "4g", 0.168, 0.0838, 0.575], ["C", "4g", 0.2086, 0.0935, 0.2473], ["C", "4g", 0.2561, 0.2035, 0.6322], ["C", "4g", 0.2763, 0.1091, 0.7203], ["C", "4g", 0.3222, 0.4107, 0.6014], ["C", "4g", 0.3778, 0.4119, 0.0728], ["C", "4g", 0.3992, 0.0883, 0.9532], ["C", "4g", 0.4395, 0.2055, 0.0366], ["C", "4g", 0.459, 0.1142, 0.4172], ["Cl", "4g", 0.1117, 0.3743, 0.8894]], "relaxed_in": "r²SCAN+rVV10", "starting_structure": "a measured one from the Crystallography Open Database"}, "ground_state": {"method": "r²SCAN+rVV10", "program": "dft", "energy_above_hull_meV_per_atom": 339, "magnetic_order": "none"}, "notes_on_the_results": {"notes": ["Holes, whose edge lies at the zone-boundary point k = (0, 0.5, 0): 1.22 mₑ along b, 23.5 at 12° from [10−1] and 240 along [101], with a harmonic mean of 3.47. Their density-of-states mass, with all bands and valleys, is 5.25 mₑ. At the edge's own wavevector, the next band lies 0.03 eV lower. Among the states within 0.1 eV of the edge, that vertical distance falls to zero.", "The interpolation failed our checks on a uniform k-mesh of 72 points, so these masses are from one of 160, with any finer points near the band edges."], "on_the_method": {"known_error": "We have no test on bands as narrow as its electrons' and holes', whose masses depend strongly on the functional, and whose real carriers often hop as small polarons."}}, "run_times": {"this_property": ["r²SCAN+rVV10 single point with band energies, 11 runs (74 atoms, 12 k-points): from 14 s (bands at 13 k-points) to 2.7 min (bands at 746 k-points) on 16 vCPUs (AMD EPYC), summing to 18 min.", "BoltzTraP2, band interpolation and Boltzmann transport (74 atoms, 4 bands, 313 irreducible k-points): 3 s on 4 vCPUs (Intel Xeon).", "BoltzTraP2, band interpolation and Boltzmann transport (74 atoms, 4 bands, 1,114 irreducible k-points): 25 s on 32 vCPUs (AMD EPYC).", "Together these used 5.1 vCPU-hours."]}}